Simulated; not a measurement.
{"material": "amorphous AlN", "defect": "interstitial Co", "method": "These results are calculated by density functional theory, in the hybrid HSE06 unless a key names another functional. The film is modelled by 6 periodic cells, with no surface, which were chosen from 12 for a low energy and a wide gap. First the learned potential PET-MAD-S 1.6 quenched them from the melt at about 100 K/ps, with springs to keep hot anions from pairing. r²SCAN then aged each by keeping whichever of over 100 local disturbances lowered it, and r²SCAN+rVV10 relaxed it to zero stress. Plain r²SCAN then relaxed its atoms once more. Each site is a random hollow of a cell. The film only relaxes about the defect, and isn't melted or annealed with it, so an impurity that was there during growth may be bonded otherwise. The search can move the defect by a bond or more, and to another place at each charge. Our plane-wave PAW DFT code relaxed each charge at fixed volume and spin, first in r²SCAN (500 eV) from distorted starts and from the neighbouring charges' structures, and then in HSE06 (450 eV) from the best of those, at the k-point (¼, ¼, ¼), with Γ too for the band edges. Spin–orbit coupling and zero-point motion are left out. Charged cells have Kumagai and Oba's correction, and vertical levels that of Gake et al., both in our own code, with the film's dielectric constants from perturbation theory in r²SCAN, at Γ in one to three of its cells.", "known_error": "In our tests, mostly on vacancies, H and main-group guests in oxides and nitrides, a site's thermodynamic level in HSE06 moved by 0.05 eV in VASP at the same structures (root mean square), by 0.2 in a cell four times as large, and by 0.2 with 60% more starts, which moved a mean of six sites by 0.1. Most hardly moved, and a few by 1 eV or more. Those starts moved HSE06's vertical levels by 0.4 eV, and formation energies in both HSE06 and r²SCAN by 0.2, apart from two sites in Si₃N₄. Where we compared them, HSE06's gaps of such cells lay from about 1.5 eV under measured ones (SiO₂ and AlN) to about 1 over (Nb₂O₅), so whether a level near an edge is in a real film's gap isn't settled.", "check_against_measurements": "We found no measured level of an identified defect in an amorphous nitride. In HSE06, eleven vertical levels in amorphous oxides were 0.9 eV from measured absorption, photoemission and detrapping energies (root mean square), which misses our bar of 0.6, though an absorption also has the attraction that these leave out. The error in a change was 1.2 eV, against 2.1 for predicting none. HSE06's thermodynamic levels in two silicate glasses failed against redox potentials in melts: under 80% of pairs were in order, and changes were worse than predicting none. A melt compensates each charge and these cells don't, and the errors follow the defect's charge, by about 1 eV for each unit.", "definitions": "A level is the Fermi level at which two relaxed charges are equal in energy, whatever barrier lies between them. A vertical level keeps the atoms of its first charge, and has no attraction between electron and hole. Each method's edges are its own highest filled and lowest empty levels of the same cell with nothing added. They can be tail states, and they and the film's own traps can lie on the miscoordinated atoms that a fast quench leaves. U is the level at which a charge gains an electron less that at which it loses one. It is given only at sites where every carrier is on or beside the defect, and the spin on the Co changes in both steps with no bond between anions made or broken, so its mean needn't be the difference of the mean levels. A carrier counts as spread if under about half of it lies in a sphere of 15 atoms' volume. So small a cell can't hold a shallow, hydrogen-like state. A state with no unpaired electron is spin-restricted. Each method has its own state of each charge, which is the lowest that it found, except that one with a spread carrier has to be 0.7 eV lower to count, and one with a carrier trapped elsewhere 0.5 eV. Charges that weren't tried can be lower, as the film itself can trap further carriers. A bond is any contact within 0.45 Å of the covalent radii's sum that no third atom bridges at over 80°. Formation energies have the Fermi level at the method's own valence edge, and exchange atoms with fcc Co. They leave out what the glass itself gained, where undoing the defect shows a gain. If the Co held all the change, its formal valence would be the charge. An atom's spin or share is that in its Voronoi cell.", "charges_tried": ["+3", "+2", "+1", "0"], "charges_left_out_as_too_large_for_the_cell": ["+4"], "site": "1 of 6", "place_angstrom": [10.38, 2.09, 7.95], "the_host_cells_atoms_by_number_of_bonds_in_r2scan": {"Al": {"3": 3, "4": 49, "5": 2}, "N": {"3": 2, "4": 51, "5": 1}}, "structure_before_relaxing_made_from_the_r2scan_host": {"lattice_angstrom": [[10.972, -0.127, -0.09], [-0.129, 10.337, -0.141], [-0.092, -0.14, 10.443]], "positions_angstrom": {"Al1": [5.47, 5.63, 4.34], "Al2": [7.01, 1.34, 4.86], "Al3": [6.74, 2.03, 1.72], "Al4": [10.19, 6.32, 4.29], "Al5": [3.84, 8.6, 9.27], "Al6": [10.75, 4.83, 9.37], "Al7": [0.8, 8.57, 9.4], "Al8": [9.38, 4.44, 1.67], "Al9": [1.65, 6.93, 5.14], "Al10": [2.84, 5.23, 2.66], "Al11": [7.05, 6.81, 0.55], "Al12": [7.99, 4.62, 7.83], "Al13": [0.64, 9.15, 3.95], "Al14": [5.4, 4.92, 1.94], "Al15": [9.89, 7.21, 7.39], "Al16": [7.62, 1.52, 7.86], "Al17": [5.3, 0.27, 7.46], "Al18": [8.82, 9.22, 3.79], "Al19": [3.38, 9.88, 4.87], "Al20": [5.1, 5.78, 8.97], "Al21": [0.51, 3.76, 3.93], "Al22": [2.85, 6.71, 0.05], "Al23": [0.71, 2.56, 0.64], "Al24": [5.67, 0.58, 10.02], "Al25": [2.01, 1.23, 3.03], "Al26": [10.78, 9.93, 0.9], "Al27": [3.81, 2.55, 0.87], "Al28": [4.61, 7.52, 6.63], "Al29": [10.83, 4.55, 6.49], "Al30": [7.0, 8.49, 8.48], "Al31": [8.34, 4.03, 4.35], "Al32": [1.98, 2.13, 6.27], "Al33": [9.34, 7.15, -0.18], "Al34": [4.79, 7.89, 2.25], "Al35": [5.08, 0.34, 2.57], "Al36": [6.36, 3.67, 9.68], "Al37": [7.57, 9.3, 1.2], "Al38": [2.52, 3.76, 8.76], "Al39": [2.58, 9.75, 1.14], "Al40": [0.64, 7.19, 1.79], "Al41": [4.37, 2.76, 3.86], "Al42": [7.81, 6.54, 2.83], "Al43": [3.14, 4.66, 5.68], "Al44": [10.6, 0.41, 8.47], "Al45": [9.1, 2.41, 10.29], "Al46": [0.74, 9.64, 6.51], "Al47": [8.67, 9.6, 6.28], "Al48": [2.26, 6.15, 7.94], "Al49": [7.73, 6.75, 5.73], "Al50": [2.4, 0.83, 9.16], "Al51": [5.85, 8.85, 4.79], "Al52": [9.99, 1.54, 5.62], "Al53": [9.47, 1.6, 2.7], "Al54": [5.18, 3.38, 6.76], "N55": [8.71, 6.1, 1.23], "N56": [3.77, 8.3, 0.71], "N57": [3.51, 0.99, 1.84], "N58": [4.13, 0.13, 9.01], "N59": [1.88, 8.89, 5.3], "N60": [8.19, 7.98, 7.05], "N61": [5.94, 7.04, 5.39], "N62": [6.19, 1.79, 6.59], "N63": [10.28, 0.98, 10.23], "N64": [6.8, 0.02, 8.61], "N65": [6.06, 4.54, 7.99], "N66": [1.33, 0.89, 7.56], "N67": [0.32, 3.02, 5.7], "N68": [9.24, 0.91, 7.22], "N69": [8.5, 4.9, 6.07], "N70": [7.76, 8.08, 10.09], "N71": [6.0, 5.39, 0.2], "N72": [1.4, 10.07, 10.19], "N73": [8.68, 7.36, 4.2], "N74": [1.93, 4.93, 4.28], "N75": [0.96, 4.72, 8.14], "N76": [0.52, 7.38, 3.55], "N77": [1.17, 9.91, 2.4], "N78": [2.24, 7.64, 8.94], "N79": [10.5, 3.85, 0.26], "N80": [7.4, 9.87, 4.85], "N81": [2.93, 1.44, 4.68], "N82": [0.0, 6.48, 6.11], "N83": [4.41, 6.22, 2.89], "N84": [2.27, 2.5, 10.09], "N85": [6.92, 4.95, 3.31], "N86": [10.84, 8.04, 0.34], "N87": [8.68, 2.14, 4.41], "N88": [3.38, 5.31, 9.24], "N89": [8.44, 2.71, 1.56], "N90": [4.63, 9.35, 6.15], "N91": [3.94, 3.73, 2.26], "N92": [9.92, 4.64, 3.47], "N93": [5.26, 7.59, 8.43], "N94": [9.4, 5.9, 8.72], "N95": [4.79, 4.11, 5.09], "N96": [5.9, 1.79, 3.42], "N97": [3.23, 3.27, 7.09], "N98": [8.01, 3.02, 8.94], "N99": [3.1, 6.41, 6.32], "N100": [10.26, 9.9, 5.0], "N101": [9.12, 10.03, 2.12], "N102": [0.51, 2.34, 2.6], "N103": [4.54, 9.26, 3.49], "N104": [6.39, 0.22, 1.23], "N105": [1.79, 5.93, 1.28], "N106": [6.67, 7.82, 2.07], "N107": [5.6, 2.51, 0.18], "N108": [10.71, 8.84, 7.85], "Co109": [10.38, 2.09, 7.95]}}, "gap_in_hse06_ev": 3.72, "gap_in_r2scan_ev": 2.96, "levels": [{"charges": "+3/+2", "above_valence_edge_in_hse06_ev": -0.05, "below_conduction_edge_in_hse06_ev": 3.77, "above_valence_edge_in_r2scan_ev": -0.49, "notes_on_hse06": ["Here it lies below the valence edge, so charge +3 is at best metastable.", "Here a carrier lies mainly on the film's atoms beyond the defect's first neighbours at charge +3, in a trap that the film has anyway or that the defect made."]}, {"charges": "+2/+1", "above_valence_edge_in_hse06_ev": 0.84, "below_conduction_edge_in_hse06_ev": 2.89, "above_valence_edge_in_r2scan_ev": 0.09}, {"charges": "+1/0", "above_valence_edge_in_hse06_ev": 2.36, "below_conduction_edge_in_hse06_ev": 1.36, "above_valence_edge_in_r2scan_ev": 1.59}], "vertical_levels": [{"from_charge": "+2", "to_charge": "+1", "above_valence_edge_in_hse06_ev": 1.57, "below_conduction_edge_in_hse06_ev": 2.15}, {"from_charge": "+1", "to_charge": "+2", "above_valence_edge_in_hse06_ev": 0.12, "below_conduction_edge_in_hse06_ev": 3.61}, {"from_charge": "+1", "to_charge": "0", "above_valence_edge_in_hse06_ev": 3.55, "below_conduction_edge_in_hse06_ev": 0.18}, {"from_charge": "0", "to_charge": "+1", "above_valence_edge_in_hse06_ev": 1.28, "below_conduction_edge_in_hse06_ev": 2.45}], "u_by_charge_in_hse06_ev": {"+1": 1.52}, "states_in_hse06": [{"charge": "+3", "unpaired_electrons": 4, "carriers": "some trapped elsewhere in the film", "formation_energy_in_r2scan_ev": 1.69, "correction_included_in_hse06_ev": 2.19, "bonds_of_the_added_Co": "N at 2.03, N at 2.04, N at 2.06, Al at 2.55 Å", "atoms_with_most_spin": [{"atom": "Co109", "spin": 2.61}, {"atom": "N72", "spin": 0.7, "from_the_added_atom_angstrom": 4.1, "bonds": "Al at 1.82, Al at 1.83, Al at 1.87 Å"}, {"atom": "N67", "spin": 0.12, "from_the_added_atom_angstrom": 2.0, "bonds": "Al at 1.92, Al at 2.00, Co at 2.04, Al at 2.04, Al at 2.09 Å"}, {"atom": "N63", "spin": 0.1, "from_the_added_atom_angstrom": 3.2, "bonds": "Al at 1.87, Al at 1.96, Al at 2.02, Al at 2.03 Å"}], "other_minima": [{"uncorrected_energy_over_this_in_hse06_ev": 0.0, "unpaired_electrons": 2}, {"uncorrected_energy_over_this_in_hse06_ev": 0.06, "unpaired_electrons": 4}, {"uncorrected_energy_over_this_in_hse06_ev": 0.06, "unpaired_electrons": 2}], "unpaired_electrons_tried_in_either_method": [0, 2, 4], "starts": {"HSE06": 5, "r²SCAN": 22}, "largest_force_ev_per_angstrom": 0.02, "relaxed_positions_of_atoms_that_moved_over_0.15_angstrom": {"Al6": [10.87, 4.9, 9.54], "Al26": [10.59, 9.86, 1.09], "Al29": [10.63, 4.7, 6.43], "Al32": [2.13, 2.11, 6.17], "Al44": [10.54, 0.26, 8.57], "N63": [10.41, 0.88, 10.33], "N72": [1.58, 10.0, 10.03], "N75": [0.88, 4.58, 8.14], "N105": [1.69, 5.87, 1.17], "Co109": [11.16, 2.57, 7.71]}}, {"charge": "+2", "unpaired_electrons": 3, "carriers": "on or beside the defect", "lowest_of_the_charges_tried_at_fermi_levels": "below 0.84 eV", "formation_energy_in_r2scan_ev": 1.2, "correction_included_in_hse06_ev": 1.14, "bonds_of_the_added_Co": "N at 2.05, N at 2.06, N at 2.06, N at 2.40 Å", "atoms_with_most_spin": [{"atom": "Co109", "spin": 2.61}, {"atom": "N67", "spin": 0.11, "from_the_added_atom_angstrom": 2.0, "bonds": "Al at 1.91, Al at 2.01, Al at 2.04, Co at 2.05, Al at 2.09 Å"}], "other_minima": [{"uncorrected_energy_over_this_in_hse06_ev": 0.61, "unpaired_electrons": 1}], "unpaired_electrons_tried_in_either_method": [1, 3], "starts": {"HSE06": 2, "r²SCAN": 22}, "largest_force_ev_per_angstrom": 0.007, "relaxed_positions_of_atoms_that_moved_over_0.15_angstrom": {"Al29": [10.63, 4.68, 6.42], "Al32": [2.13, 2.09, 6.19], "Al44": [10.55, 0.24, 8.63], "N75": [0.86, 4.55, 8.13], "Co109": [11.11, 2.52, 7.71]}}, {"charge": "+1", "unpaired_electrons": 2, "carriers": "on or beside the defect", "lowest_of_the_charges_tried_at_fermi_levels": "above 0.84 eV and below 2.36 eV", "formation_energy_in_r2scan_ev": 1.29, "correction_included_in_hse06_ev": 0.38, "bonds_of_the_added_Co": "N at 2.04, N at 2.15, N at 2.16, Al at 2.52 Å", "atoms_with_most_spin": [{"atom": "Co109", "spin": 1.89}], "unpaired_electrons_tried_in_either_method": [0, 2, 4], "starts": {"HSE06": 2, "r²SCAN": 12}, "largest_force_ev_per_angstrom": 0.025, "relaxed_positions_of_atoms_that_moved_over_0.15_angstrom": {"Al29": [10.64, 4.62, 6.43], "Al44": [10.56, 0.3, 8.57], "Co109": [11.15, 2.62, 7.77]}}, {"charge": "0", "unpaired_electrons": 1, "carriers": "on or beside the defect", "lowest_of_the_charges_tried_at_fermi_levels": "above 2.36 eV", "formation_energy_in_r2scan_ev": 2.88, "bonds_of_the_added_Co": "N at 2.17, N at 2.23, N at 2.28, N at 2.38, Al at 2.52 Å", "atoms_with_most_spin": [{"atom": "Co109", "spin": 1.57}, {"atom": "Al29", "spin": -0.14, "from_the_added_atom_angstrom": 2.3, "bonds": "N at 1.87, N at 2.04, N at 2.05, N at 2.25 Å"}, {"atom": "Al6", "spin": -0.11, "from_the_added_atom_angstrom": 2.5, "bonds": "N at 1.78, N at 1.82, N at 1.83, Co at 2.52 Å"}], "other_minima": [{"uncorrected_energy_over_this_in_hse06_ev": 0.33, "unpaired_electrons": 3}], "unpaired_electrons_tried_in_either_method": [1, 3], "starts": {"HSE06": 2, "r²SCAN": 12}, "largest_force_ev_per_angstrom": 0.003, "relaxed_positions_of_atoms_that_moved_over_0.15_angstrom": {"Al6": [10.59, 4.63, 9.17], "Al29": [10.64, 4.58, 6.47], "Al44": [10.59, 0.29, 8.57], "Co109": [10.91, 2.61, 7.71]}}]}